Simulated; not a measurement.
{"formula": "Ba12Sr6Mg", "space_group": "R-3", "property": "magnetic moments under pressure", "method": {"name": "r²SCAN, from cells of slightly less and more volume with the shape and atoms relaxed, at 0 K", "program": "dft", "known_error": "In our tests of r²SCAN on three strongly magnetic metals, the net moment's fall with pressure was within 12% of the measured one in two of them, but three times too small in YFe₂, and in 29 crystals whose d ln m/d ln V was 1 or more, another meta-GGA found no magnetic order in half, and typically differed by a factor of two in the rest."}, "caution": "The crystal's structure or ground state is in some doubt; see the notes after the results.", "values": {"log_moment_slope_with_log_volume": null, "hydrostatic_bulk_modulus_GPa": null}, "structure": {"cell": {"a": 15.015, "c": 18.278}, "sites": [["Ba", "18f", 0.041, 0.1826, 0.8139], ["Ba", "18f", 0.0641, 0.8531, 0.4099], ["Sr", "18f", 0.0436, 0.4458, 0.7041], ["Mg", "3a", 0, 0, 0]], "relaxed_in": "r²SCAN", "starting_structure": "a calculated one from the Alexandria database"}, "ground_state": {"method": "r²SCAN", "program": "dft", "energy_above_hull_meV_per_atom": 51, "magnetic_order": "ferromagnetic", "kind_of_order_is_decided_in_this_method": false}, "notes_on_the_results": {"notes": ["Under pressure the structure rearranges, with atoms moving by up to 0.13 Å, so the numbers that follow may be far off, and don't count as results. With 2% less and more volume (steps of 0.02 in ln V), and the shape and atoms relaxed, in the same magnetic order, the pressure changes by +0.17 and −0.18 GPa, which is a bulk modulus of 8.8 GPa. Each 1% of volume changes a by 0.33% and c by 0.34%. The integral of the spin density's size, which is 0.63 μB per atom, changes by +0.80% when squeezed and by +0.70% when stretched, but some spins turn over, so no slope is given.", "The remaining notes are on the crystal's structure and ground state.", "The magnetic order is undecided, since no other order was obtained on this structure. DFT often gives a metal weak moments that the real one lacks, so this one's may not be real.", "A distortion to a lower symmetry shifts atoms by up to 0.02 Å, which is averaged out in the structure that is given."]}, "run_times": {"this_property": ["r²SCAN relaxation in a fixed cell, 11 runs (19 atoms, 90 k-points, spin-polarised): from 23 min to 77 min (both of those: 4 steps) on 16 vCPUs (Intel Xeon), summing to 7.4 h."]}}